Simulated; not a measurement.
{"formula": "Ca6HfO8", "space_group": "Fm-3m", "property": "vacancy", "of": {"defect": "O vacancy", "site": ["O", "24e", 0.2202, 0, 0], "charge": 0}, "method": {"name": "r²SCAN supercell, relaxed in a fixed cell", "program": "dft", "known_error": "In 25 pure metals the vacancy's energy was 0.3 eV from the measured one on average and up to 1.1 eV off, and O's in twelve oxides 0.8 eV and up to 1.9; no alloy or metallic compound was checked, and of magnetic compounds only two oxides, whose O vacancies were 0.3 and 0.9 eV too high."}, "notes": ["It is in a supercell of 90 atoms that repeats every 11.7 Å.", "In the compound the chemical potential of O is at most its element's, and wherever it is lower, the vacancy costs less by as much.", "Only the neutral defect was calculated, though in a crystal with a gap a charged one may cost less.", "An element's sites are numbered in the order in which the structure lists them.", "The values leave out spin–orbit coupling.", "The remaining notes are on the crystal's structure and ground state.", "The gap in r²SCAN is typically 20 to 30% too narrow, by our tests."], "values": {"formation_energy_with_its_atom_put_in_its_element_eV": 7.2, "the_same_with_no_atom_moved_eV": 7.29, "element_as": "O₂ molecules", "change_of_net_moment_muB": 0.0}, "structure": {"cell": {"a": 9.529}, "sites": [["Ca", "24d", 0, 0.25, 0.25], ["Hf", "4a", 0, 0, 0], ["O", "8c", 0.25, 0.25, 0.25], ["O", "24e", 0.2202, 0, 0]], "relaxed_in": "r²SCAN", "starting_structure": "a calculated one from the Materials Project"}, "ground_state": {"method": "r²SCAN", "program": "dft", "energy_above_hull_meV_per_atom": 12, "magnetic_order": "none"}, "notes_on_the_results": {"notes": ["Of the sites that DFT relaxed, the cheapest is O2.", "Relaxing moves the nearest atoms: 1 Hf by 0.05 Å outwards; 4 Ca by 0.05 Å outwards.", "The crystal's gap in r²SCAN is 4.70 eV, and the vacancy leaves 2.0 electrons in it, about 3.4 eV above the valence band.", "A learned potential (PET-OMat) gave DFT its first guesses, and found no other low minimum by pushing the atoms around this vacancy. Also relaxed: O1, 0.22 eV higher (its largest move is Ca's 0.05 Å and its highest filled level lies about 3.3 eV above the valence band)."]}, "run_times": {"this_property": ["The learned potential PET-OMat, relaxations of a supercell with a vacancy (89 atoms, 2 defect positions): 36 s on 16 vCPUs (AMD EPYC).", "r²SCAN relaxation in a fixed cell, 3 runs (5 k-points): from 81 s (89 atoms, 6 steps) to 1.8 min (89 atoms, 5 steps) on 4 vCPUs, summing to 4.8 min.", "r²SCAN single point, 7 runs: from 8 s (15 atoms, 30 k-points) to 2.7 min (89 atoms, 5 k-points, spin-polarised) on 4 vCPUs (Intel Xeon), summing to 10 min.", "r²SCAN single point, 2 runs (89 atoms, 5 k-points, spin-polarised): 39 to 88 s each on 16 vCPUs (Intel Xeon).", "Together these used 1.7 vCPU-hours.", "Its runs, timed or not, include those on the perfect crystal, but not any shared ones behind its element's energy."]}}